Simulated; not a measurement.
{"formula": "NiIrZn", "space_group": "I4mm", "property": "Bader charges", "method": {"name": "r²SCAN, with Bader's analysis of the density", "program": "our DFT code", "known_error": "In our tests on over 100 crystals, our DFT code's and VASP's mean charges of an element differed by 0.01 e in the median, and by about 0.3 e at most, in perchlorates, where our DFT code's match a calculation with all the electrons."}, "notes": ["A Bader charge is not an oxidation state: in a salt it's usually smaller, and in an alloy it also counts how the atoms share the space.", "Our own script averages the atoms' charges, and gives any maximum of the density on a bond between two like atoms of a non-metal or metalloid to those atoms.", "Electrons between the atoms, as in an electride, count as an atom's unless the density has a maximum there.", "The values leave out spin–orbit coupling.", "The remaining notes are on the crystal's structure and ground state.", "The magnetic orders were compared without spin–orbit coupling, which is strong on Ir, and can change which is lowest.", "r²SCAN can give a metal moments that are too large, or that the real one lacks, and can choose the wrong order."], "values": {"mean_charges_e": {"Ni": 0.08, "Ir": -0.45, "Zn": 0.37}, "mean_basin_volumes_Å3": {"Ni": 10.9, "Ir": 16.4, "Zn": 11.0}}, "structure": {"cell": {"a": 2.689, "c": 10.602}, "sites": [["Ni", "2a", 0, 0, 0], ["Ir", "2a", 0, 0, 0.3405], ["Zn", "2a", 0, 0, 0.6618]], "relaxed_in": "r²SCAN", "starting_structure": "a calculated one from the Alexandria database"}, "ground_state": {"method": "r²SCAN", "program": "our DFT code", "energy_above_hull_meV_per_atom": 90, "magnetic_order": "antiferromagnetic"}, "run_times": {"this_property": ["Our DFT code, r²SCAN single point with Bader charges (6 atoms, 3,200 k-points, spin-polarised): 47 s on 16 vCPUs (Intel Xeon)."]}}